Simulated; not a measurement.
{"formula": "HgZnS2", "space_group": "Pmn2_1", "property": "point defect", "of": {"defect": "S vacancy", "site": ["S", "2a", 0, 0.1066, 0.6062]}, "method": {"name": "HSE06 supercell at one k-point, with the atoms held where r²SCAN left them after a search in PBEsol, and corrected for its size", "program": "VASP 6.6.1, with our DFT code for the band gap and the permittivities, and pydefect 0.10.1 for the correction", "known_error": "Seven anion vacancies' levels were 0.5 eV from measured ones on average."}, "caution": "The crystal's structure or ground state is in some doubt; see the notes after the results.", "structure": {"cell": {"a": 3.957, "b": 7.012, "c": 6.495}, "sites": [["Hg", "2a", 0, 0.1002, 0], ["Zn", "2a", 0, 0.4212, 0.4962], ["S", "2a", 0, 0.1066, 0.6062], ["S", "2a", 0, 0.4409, 0.1331]], "relaxed_in": "r²SCAN", "starting_structure": "a calculated one from the Alexandria database"}, "values": {"host_band_gap_eV": 1.49, "stable_charges": [2, 0], "transition_levels": [{"charges": "+2/0", "above_valence_band_eV": 0.63, "below_conduction_band_eV": 0.86}]}, "ground_state": {"method": "r²SCAN", "program": "our DFT code", "energy_above_hull_meV_per_atom": 39, "magnetic_order": "none"}, "notes_on_the_results": {"notes": ["Charges from +2 to −2 were calculated, in a supercell of 48 atoms whose images lie 9.6 Å apart. There, at one mean-value k-point, away from Γ, VASP relaxed 15 defect structures with PBEsol, and then, with r²SCAN, the best at each charge that the defect held. A relaxation stops, often at its first step in the second functional, once it is predicted to gain under 4 meV more in the first or 8 meV in the second, and that gain is counted. One that runs out of steps may have up to 50 meV left. The size correction (after Kumagai and Oba) uses a static permittivity of 12.1 to 14.9 by axis. Of two sites it is on the one that is lowest at a charge of +2, by 0.65 eV in PBEsol. Its other charges were started only there, and on another site its levels may differ.", "VASP then ran HSE06 on five of the defect's structures and on the perfect cell, with the atoms held. Those are the states that were stable in r²SCAN or might become so, and the hybrid hasn't tested any other charge. The valence-band top is the perfect cell's highest level, moved by r²SCAN's step from its k-point to the true top, and the gap of 1.5 eV is HSE06's by our DFT code. These values leave out spin–orbit coupling, which hardly changes the ground state's gap.", "As the Fermi level rises through the gap, the defect's charge goes from +2 to 0. (+2/0) lies 0.63 eV above the valence-band top and 0.86 eV below the conduction-band bottom. It takes more than one electron at once (negative U), and there the charge +1 lies 0.82 eV higher. No negative state was found to be stable in the gap.", "Counting from the valence-band top, the study from r²SCAN's energies, in the same gap, has (+2/0) at 0.48 eV.", "At a charge of +2, its nearest Zn (at first 2.32 Å away) moves about 0.55 Å outwards, and its 3 nearest Hg (at first 2.55 Å away) move about 0.5 Å outwards. At a charge of 0, its nearest Zn (at first 2.32 Å away) moves about 0.55 Å outwards, and its 3 nearest Hg (at first 2.55 Å away) move about 0.65 Å inwards.", "The remaining notes are on the crystal's structure and ground state.", "Another structure of this formula, one built by analogy in space group P-4m2, lies 5 meV per atom below the crystal.", "Without spin–orbit coupling, a narrow gap in r²SCAN of a compound of Sb, Te, Hg or Tl can be too wide as well as too narrow."]}, "run_times": {"this_property": ["Our DFT code, r²SCAN single point (8 atoms, 54 k-points): 9 s on 4 vCPUs (Intel Xeon).", "Our DFT code, HSE06 single point (8 atoms, 108 k-points): 96 s on 16 vCPUs (Intel Xeon).", "Our DFT code, r²SCAN single point with band energies (8 atoms, 108 k-points, bands at 4 k-points): 12 s on 4 vCPUs (Intel Xeon).", "Our DFT code, r²SCAN DFPT Γ-point phonons, permittivity and Born charges with their ground state (8 atoms, 128 k-points, further k-points of its own for the field's response): 47 s on 16 vCPUs (Intel Xeon).", "pydefect, finite-size charge corrections, 21 runs: 2 to 3 s each on 4 vCPUs, summing to 45 s.", "Its runs, timed or not, include those on the perfect crystal, and the semilocal search for the defect's structures."]}}